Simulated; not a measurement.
{"formula": "Mg2Al4Si5O18", "space_group": "Cccm", "property": "point defect", "of": {"defect": "Sm on Mg's site"}, "method": {"name": "r²SCAN supercell at one k-point, searched from several starting structures in PBEsol, relaxed in VASP, given its energies by single points in our DFT code, corrected for its size, and set against HSE06's band edges, with the 4f electrons of Sm held in the core, as many as Sm³⁺ has", "program": "VASP 6.6.1 for the supercells' structures, with our DFT code for their energies, our DFT code for the band edges and the permittivity, and pydefect 0.10.1 for the correction", "known_error": "This sort of defect wasn't checked systematically, but donors' levels deeper than 0.1 eV were 0.4 eV from measured ones on average, and anion vacancies' 0.6 eV; any level at which the 4f shell of Sm gains or loses an electron is missing, and so is any charge that needs one; formation energies were 0.5 eV off for Schottky and Frenkel pairs, nearly all in halides, and a like calculation of neutral oxygen vacancies was 0.8 eV off. All those tests but the oxygen vacancies' had VASP's energies for the supercells, and not our DFT code's. The cells weren't relaxed again in our DFT code, which would usually change the energies only slightly. A capture's relaxation and emission peak are more sensitive to that."}, "notes": ["Charges from +1 to −1 were calculated, in a supercell of 116 atoms whose images lie 9.7 Å apart. There, at one mean-value k-point, away from Γ, VASP relaxed twelve defect structures with PBEsol, and then, with r²SCAN, the best at each charge that the defect held. A relaxation stops, often at its first step in the second functional, once it is predicted to gain under 4 meV more in the first or 8 meV in the second, and that gain is counted. One that runs out of steps may have up to 50 meV left. The size correction (after Kumagai and Oba) uses a static permittivity of 4.4 to 5.0 by axis.", "The 4f electrons of Sm are held in the core, so any band edge, level or trapping that they would bring is left out.", "The remaining notes are on the crystal's structure and ground state.", "The gap in r²SCAN is typically 20 to 30% too narrow, by our tests."], "caution": "Some of these results are doubtful; see the notes after them.", "structure": {"cell": {"a": 9.721, "b": 17.09, "c": 9.37}, "sites": [["Mg", "8h", 0, 0.1624, 0.25], ["Al", "8k", 0.25, 0.25, 0.25], ["Al", "8l", 0.1916, 0.0508, 0], ["Si", "4a", 0, 0, 0.25], ["Si", "8l", 0.0781, 0.3071, 0], ["Si", "8l", 0.2381, 0.6355, 0], ["O", "8l", 0.0797, 0.6648, 0], ["O", "8l", 0.1851, 0.3774, 0], ["O", "8l", 0.2499, 0.5435, 0], ["O", "16m", 0.0836, 0.0625, 0.1511], ["O", "16m", 0.1028, 0.2524, 0.1413], ["O", "16m", 0.189, 0.1737, 0.3584]], "relaxed_in": "r²SCAN", "starting_structure": "a calculated one from the Materials Project"}, "values": {"host_band_gap_eV": 6.72, "stable_charges": [1, 0], "transition_levels": [{"charges": "+1/0", "above_valence_band_eV": 5.59, "below_conduction_band_eV": 1.13}], "formation_energy_with_fermi_level_at_valence_band_top_eV": {"+1": -2.68, "0": 2.91, "-1": 9.94}, "formation_energy_with_fermi_level_in_mid_gap_eV": 0.68, "growth_for_these_energies": {"favours_the_defect": "most", "chemical_potentials_from_elements_at_0_K_eV": {"Sm": -3.22, "Mg": -1.75}, "in_equilibrium_with": ["elemental Si", "solid SiO₂ from the Materials Project", "solid Al₂SiO₅ from the Materials Project", "solid Sm₂Si₂O₇ from the Materials Project"]}, "unpaired_electrons_outside_4f_shells": {"+1": 0, "0": 1}, "capture_of_a_carrier": {"charge_before": 0, "captures": "hole", "zero_phonon_line_eV": 5.59, "relaxation_energy_eV": null, "mean_phonon_energy_meV": null, "huang_rhys_factor": null, "classical_barrier_to_nonradiative_capture_eV": null, "emission_peak_if_radiative_eV": null, "emission_width_at_300_K_eV": null}}, "ground_state": {"method": "r²SCAN", "program": "our DFT code", "energy_above_hull_meV_per_atom": 0, "magnetic_order": "none"}, "notes_on_the_results": {"notes": ["Aligned by the mean electrostatic potential, HSE06's valence-band top lies 0.87 eV below r²SCAN's, and its conduction-band bottom 0.23 eV above r²SCAN's, whose gap is 5.63 eV with the supercell's settings. Unless it is said below, a deep level stays put while those edges move, so its depth changes by that edge's shift.", "The formation energies and levels are from single points in our DFT code with r²SCAN, at the same k-point, on the structures that VASP relaxed: the perfect cell's and the defect's at charges of +1, 0 and −1. The elements' energies are our DFT code's too, as the chemical potentials are. The structures, the spins, the orbitals that decide which states count and the relaxation that follows a capture are VASP's. So are r²SCAN's own gap and band edges above, and the energy by which the perfect crystal traps a carrier, which therefore compares only roughly with the energies here. Our DFT code holds the 4f electrons of Sm in the core too, with an f projector that was set by agreement with VASP.", "No negative state was found to be stable in the gap (though the crossing (0/−1) lies only 0.30 eV inside the conduction band).", "At a charge of +1, it has 6 O at 2.29 to 2.33 Å, where Mg had 6 O at 2.10 Å, and lies 0.3 Å off the site. At a charge of 0, with one unpaired electron and 81% of the atoms' spin on one Sm, it has 6 O at 2.38 Å, where Mg had 6 O at 2.10 Å.", "At a charge of 0 the defect can capture a hole from the valence-band top, which frees 5.59 eV. The energy that the atoms then give to phonons is too sensitive to the small forces that were left on the initial structure, so it isn't given, and nor is what follows from it. Any error in HSE06's gap passes into these energies. Transitions within Sm's own d or f shells weren't calculated. The hole is taken from its band's edge, though by this method it first traps itself in this crystal, by 0.89 eV, which would lower the zero-phonon line by as much.", "O₂ is taken as no richer than at 1000 K and 1 bar, and all else is at 0 K. With the Fermi level less than 2.68 eV above the valence-band top its energy is below zero, so it would form until it had pushed the Fermi level back.", "Only the nearest neighbours are listed, so longer bonds may be left out. HSE06 often makes so wide a gap too narrow, by a few tenths of an eV or, in the widest, by over 2 eV, so levels may lie further from one edge or both than is given, and one just inside the true gap may be missed. The edges' error also passes into the formation energies of charged states, and of those with a shallow or localised carrier.", "The remaining notes are on the crystal's structure and ground state.", "Learned potentials relaxed some other structures of this formula and put them higher, and DFT didn't calculate them, so one may still be lower."]}, "run_times": {"this_property": ["Our DFT code, r²SCAN single point, 2 runs: 32 s (116 atoms, 1 k-point) and 33 s (58 atoms, 16 k-points) on 4 vCPUs.", "Our DFT code, r²SCAN single point, 3 runs (116 atoms, 1 k-point): from 25 s (charged cell) to 48 s (spin-polarised) on 16 vCPUs (Intel Xeon), summing to 98 s.", "Our DFT code, HSE06 single point with band energies (58 atoms, 8 k-points, bands at 1 k-point): 2.2 min on 32 vCPUs (AMD EPYC).", "Our DFT code, r²SCAN single point with band energies (58 atoms, 3×3×3 k-mesh, bands at 4 k-points): 15 s on 16 vCPUs (AMD EPYC).", "Our DFT code, r²SCAN DFPT Γ-point phonons, permittivity and Born charges with their ground state (58 atoms, 16 k-points, further k-points of its own for the field's response): 4.8 min on 16 vCPUs (AMD EPYC).", "pydefect, finite-size charge corrections, 12 runs: 2 to 4 s each on 4 vCPUs, summing to 32 s.", "Its runs, timed or not, include those on the perfect crystal, and any on an element, but not those behind its hull of competing phases."]}}